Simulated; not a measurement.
{"formula": "BaSr2As2", "space_group": "P-3m1", "property": "point defect", "of": {"defect": "Ba on Sr's site"}, "method": {"name": "r²SCAN+rVV10 supercell at one k-point, searched from several starting structures in PBEsol, corrected for its size, and set against HSE06's band edges", "program": "VASP 6.6.1, with our DFT code for the band edges and the permittivity, and pydefect 0.10.1 for the correction", "known_error": "This sort of defect wasn't checked systematically, but donors' levels deeper than 0.1 eV were 0.4 eV from measured ones on average, and anion vacancies' 0.6 eV, and localised holes were up to 0.8 eV too deep; formation energies were 0.5 eV off for Schottky and Frenkel pairs, nearly all in halides, and a like calculation of neutral oxygen vacancies was 0.8 eV off."}, "notes": ["Charges from +2 to −2 were calculated, in a supercell of 50 atoms whose images lie 11.9 Å apart. There, at one mean-value k-point, away from Γ, VASP relaxed 17 defect structures with PBEsol, and then, with r²SCAN+rVV10, the best at each charge that the defect held. A relaxation stops, often at its first step in the second functional, once it is predicted to gain under 4 meV more in the first or 8 meV in the second, and that gain is counted. One that runs out of steps may have up to 50 meV left. The size correction (after Kumagai and Oba) uses a static permittivity of 13.6 to 15.8 by axis.", "The remaining notes are on the crystal's structure and ground state.", "The gap in r²SCAN+rVV10 is typically 20 to 30% too narrow, by our tests."], "caution": "Some of these results are doubtful; see the notes after them.", "structure": {"cell": {"a": 5.116, "c": 7.905}, "sites": [["Ba", "1a", 0, 0, 0], ["Sr", "2d", "1/3", "2/3", 0.3496], ["As", "2d", "1/3", "2/3", 0.7591]], "relaxed_in": "r²SCAN+rVV10", "starting_structure": "a calculated one from the Alexandria database"}, "values": {"host_band_gap_eV": 2.02, "stable_charges": [1, 0], "transition_levels": [{"charges": "+1/0", "above_valence_band_eV": 0.11, "below_conduction_band_eV": 1.91}], "formation_energy_with_fermi_level_at_valence_band_top_eV": {"+1": 0.17, "0": 0.28, "-1": 2.47}, "formation_energy_with_fermi_level_in_mid_gap_eV": 0.28, "unpaired_electrons": {"+1": 1, "0": 0}}, "ground_state": {"method": "r²SCAN+rVV10", "program": "our DFT code", "energy_above_hull_meV_per_atom": 2, "magnetic_order": "none"}, "notes_on_the_results": {"notes": ["Aligned by the mean electrostatic potential, HSE06's valence-band top lies 0.21 eV below r²SCAN+rVV10's, and its conduction-band bottom 0.15 eV above r²SCAN+rVV10's, whose gap is 1.67 eV with the supercell's settings. Unless it is said below, a deep level stays put while those edges move, so its depth changes by that edge's shift.", "At the level (+1/0) the hole is localised on a single As (one with 4 Ba and 3 Sr neighbours), though it is at the point of spreading. Its energy is taken from the orbital that it empties, in the distorted cell with that orbital filled, since r²SCAN would spread it out, and moves with the valence-band top from r²SCAN to HSE06. In our tests holes that spread this far over their neighbours came out 0.2 to 0.3 eV too deep in a cell of the usual size. No negative state was found to be stable in the gap (though the crossing (0/−1) lies only 0.16 eV inside the conduction band).", "At a charge of 0, it has 4 As at 3.16 to 3.34 Å and 3 Sr at 3.83 Å, where Sr had 4 As at 3.08 to 3.24 Å and 3 Sr at 3.79 Å. At a charge of +1 the defect has the localised hole. 37% of its orbital is on one As, with 24% in all on three more As and 8% on one Ba, up to 4.7 Å away. The first As's 3 bonds to Sr, of 3.10 Å, lengthen by 0.05 Å, and its 4 bonds to Ba, of 3.34 to 3.49 Å, change by between −0.04 and +0.10 Å.", "These energies put the crystal 2 meV per atom above its competing phases of other formulas, which is within the functional's error, so it is taken as level with them, which narrows the chemical potentials' range or fixes them.", "These further numbers aren't settled. The distortion that traps the hole costs 0.27 eV, so that its light would peak at 1.64 eV.", "With the Fermi level at the valence-band top, the formation energy is 1.29 eV at a charge of +2. By these runs that charge is never stable, and in a larger cell the defect may not keep it.", "At a charge of −1, where it isn't stable, the last carriers may be the band's own, which only so small a cell holds near the defect. At a charge of +1 the hole is no deeper than so loose a carrier can come out too deep, so it may not be localised at all. The level (+1/0) lies so near the valence-band top that the charge +1 may not be stable. An electron that might trap itself beside it wasn't sought. Only the nearest neighbours are listed, so longer bonds may be left out."]}, "run_times": {"this_property": ["Our DFT code, r²SCAN single point, 2 runs (5 atoms): 7 s (75 k-points) and 9 s (288 k-points) on 4 vCPUs (AMD EPYC).", "Our DFT code, r²SCAN single point with band energies, 4 runs (5 atoms, 75 k-points): from 8 s (bands at 21 k-points) to 12 s (bands at 61 k-points) on 4 vCPUs (AMD EPYC), summing to 38 s.", "Our DFT code, HSE06 single point with band energies (5 atoms, 75 k-points, bands at 3 k-points): 32 s on 16 vCPUs (AMD EPYC).", "Our DFT code, r²SCAN single point with band energies (5 atoms, 144 k-points, bands at 4 k-points): 6 s on 4 vCPUs (AMD EPYC).", "Our DFT code, r²SCAN DFPT Γ-point phonons, permittivity and Born charges with their ground state (5 atoms, 108 k-points, further k-points of its own for the field's response): 24 s on 16 vCPUs (AMD EPYC).", "pydefect, finite-size charge corrections, 19 runs: 2 to 3 s each on 4 vCPUs (Intel Xeon), summing to 48 s.", "Its runs, timed or not, include those on the perfect crystal, and any on an element, but not those behind its hull of competing phases."]}}